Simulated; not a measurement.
{"title": "On β-ZrF₄(100) with one added ZrF₄ unit, Si(CH₃)₃(NMe₂) hands one NMe₂ to one Zr atom, and leaves with one of the surface's halogen atoms", "sort": "barrier of a ligand exchange", "process": "A model of a step in thermal atomic layer etching. Materials and reagents are varied systematically, so this pair needn't be a known or workable etch.", "equation": "F* + Si(CH₃)₃(NMe₂) → NMe₂* + SiF(CH₃)₃", "notation": "A star marks what is bound to the surface. Each gas is the one written molecule, though some would condense or form dimers, as those of Al and Ga do strongly. NMe₂ is dimethylamide.", "surface": "β-ZrF₄(100) with one added ZrF₄ unit. The reacting atom is the added Zr. It starts with 6 F as neighbours, of which 2 F are terminal. Only paths that hand the ligand to that atom were searched. A deeper search found a form 0.06 eV lower in r²SCAN+rVV10, from which no path was sought.", "series": [{"series": "On fluorides and fluorinated surfaces, Si(CH₃)₃(NMe₂) hands one NMe₂ to a metal atom, and leaves with one of the surface's halogen atoms", "what_changes": "the surface", "here": "β-ZrF₄(100) with one added ZrF₄ unit"}, {"series": "On surfaces of ZrF₄, Si(CH₃)₃(NMe₂) hands one NMe₂ to a metal atom, and leaves with one of the surface's halogen atoms", "what_changes": "the face or the site", "here": "β-ZrF₄(100) with one added ZrF₄ unit"}, {"series": "On β-ZrF₄(100) with one added ZrF₄ unit, a reagent hands one NMe₂ to one Zr atom, and leaves with one of the surface's halogen atoms", "what_changes": "the reagent", "here": "Si(CH₃)₃(NMe₂)"}, {"series": "On β-ZrF₄(100) with one added ZrF₄ unit, Si(CH₃)₃L hands one L to one Zr atom, and leaves with one of the surface's halogen atoms", "what_changes": "the ligand L", "here": "NMe₂"}], "method": {"slab": "The slab was cut from the crystal, at r²SCAN+rVV10's lattice, as a stoichiometric and nonpolar one whose ending the learned potential PET-MAD chose. Both its sides were relaxed in r²SCAN+rVV10 before its lowest atoms were held. One formula unit was then put on top, in the lowest place that the potential found, as a model of a rough surface. A search with that potential then led to a lower form of its top, which DFT confirmed and relaxed. For this record DFT relaxed all but the 54 held atoms of the slab's 165 (Zr₃₃F₁₃₂), in a periodic cell of 12.59 by 12.59 Å at 75° (1.54 nm²) that is 32.5 Å high.", "dft": "Plane-wave PAW DFT, with a cutoff of 570 eV (around which the plane waves fade out), the Γ point alone, Gaussian smearing of 0.02 eV and a dipole correction. Each gas is one molecule in a box, at the same cutoff. Structures were converged on r²SCAN+rVV10's own forces, to 0.03 eV/Å unless a doubt says otherwise, by our optimiser, in which a learned potential only chooses the next point. Each energy is then a single point with a search for lower electronic states, magnetic ones included. The values in HSE06-D3(BJ), rev-vdW-DF2, RPBE and ωB97M-V are such single points on r²SCAN+rVV10's structures, and not those methods' own minima or saddles. RPBE has no dispersion term, so can put a state that dispersion binds, as it does a large adsorbed molecule, far too high.", "search": "Paths were searched with the potential PET-MAD (PET-MAD-S 1.6, learned from r²SCAN without spin), with D3(BJ) added. From 14 choices of reacting atoms it relaxed 224 poses with the bonds half made, tried to climb from 42 of them to saddles, and drove the bonds from 20 other starts, and found 45 paths, repeats included. The choices were of these sorts: Si goes to a terminal F of the same Zr atom; Si goes to a terminal F that isn't bonded to that Zr atom; Si goes to a bridging F of the same Zr atom; Si goes to a bridging F that isn't bonded to that Zr atom. 6 of the lowest paths were then tried in DFT. The record gives one that runs downhill from the gas if there is one, and otherwise the lowest, preferring those without side reactions. Each saddle has a negative curvature in DFT, and was followed down on both sides. A lower path, or another reaction altogether, may exist. Any barrier between the gas and the path's start wasn't searched for in DFT. Where a path's products lie above its saddle, it was ranked mostly by their energy in the potential. The potential also searched for deeper bound states, from about 30 starts in which the ligand had already passed. In r²SCAN+rVV10, none had a rise to the products over 0.1 eV above the path's largest. DFT relaxed the adsorbed complex from a given start, which came from this gas on another form of this face.", "zero_point_terms": "They are harmonic, from the vibrations of 14 atoms at and around the reacting bonds, with all the others held. None is given for a value whose free molecule isn't wholly among those atoms.", "warnings": "The optimiser's points go through the program's interface for dynamics, which can warn of a trajectory's energy whenever the search jumps to an unrelated structure. A real change of electronic state at a given structure shows against its single point, and is then listed as a doubt."}, "known_errors": ["This sort missed our check against the temperatures at which chlorosilanes begin to exchange Cl for F on fluoride powders, which tests only an order. Over 14 cases, the path's highest point over the free reagent in r²SCAN+rVV10 put 16 of 22 like pairs (73%) in the measured order, where the mark was 75% and chance gives 50%. No other reagent or sort of surface was tested. Si(CH₃)₄, which doesn't react, lay above SiCl₄ on 5 of the 5 fluorides that have both values, where the mark was 5 of 6. No single step's measured barrier was found.", "A search with twice the effort and another seed led DFT to a highest saddle or a product over 0.1 eV lower in 8 of 28 repeated cases (by up to 1.19 eV), and to another sort of outcome in 3. On bare oxides alone, it found a lower one in 4 of 7. A finer k-mesh changed 14 cases' energies by 0.003 eV on average (0.4% of their mean size), and by at most 0.01.", "Molecules and crystals passed our check of the changes between like cases, against measured or tabulated enthalpies, which include the vibrations that these energies lack. r²SCAN+rVV10's mean errors, with their shares of the enthalpies' mean size, were 0.17 eV (5%) for 19 sublimations of halides, 0.10 eV (9%) for 13 gaseous dimers and adducts, 0.31 eV (33%) for 9 gas reactions that each exchange two to four F for Cl (half of it from InF₃ alone) and 0.33 eV (35%) for 4 reactions that form gaseous acetylacetonates. In the first two groups its values mostly lie above the enthalpies. On r²SCAN+rVV10's structures the four shares were 4, 8, 50 and 52% in HSE06-D3(BJ); 11, 10, 39 and 46% in rev-vdW-DF2; 43, 42, 41 and 53% in RPBE; 4, 5, 35 and 24% in ωB97M-V.", "Energies are electronic ones, extrapolated to no smearing, with no zero-point, thermal or entropy terms and no spin–orbit coupling. They hold for this slab and coverage, and the slab's size wasn't varied for this case."], "doubts": ["Some of these results are doubtful; see the notes after them."], "reacting_bonds": {"site_and_mechanism": "Si goes to a terminal F of the same Zr atom", "bonds_to_form": ["N179–Zr161", "Si166–F164"], "bonds_to_break": ["Si166–N179"], "bonds_free_to_break_or_stay": ["F164–Zr161"]}, "outcome": "One saddle was found on the path. The step's largest rise is from the adsorbed complex to the products apart.", "values": [{"quantity": "barrier", "definition": "The energy of the saddle less that of the adsorbed complex. The path itself starts 0.26 eV above the latter, and no barrier between those two was calculated. Each method takes its own largest such value, among the sound states that it calculated, so in RPBE it's from the path's start to the saddle.", "eV": {"r²SCAN+rVV10": 1.43, "HSE06-D3(BJ)": 1.37, "rev-vdW-DF2": 1.24, "RPBE": 1.12, "ωB97M-V": 1.51}, "agreement": "The slab's 4 methods with dispersion span 0.27 eV, or 19% of r²SCAN+rVV10's value.", "zero_point_term_to_add_eV": {"r²SCAN+rVV10": -0.01}}, {"quantity": "saddle's energy from the gas", "definition": "The energy of the saddle less that of the reactants apart. It's negative where the saddle lies below the gas's level.", "eV": {"r²SCAN+rVV10": -0.29, "HSE06-D3(BJ)": -0.17, "rev-vdW-DF2": -0.09, "RPBE": 0.96, "ωB97M-V": -0.22}, "agreement": "The slab's 4 methods with dispersion agree on the sign, and span 0.20 eV, or 69% of r²SCAN+rVV10's value. RPBE, without dispersion, has the opposite sign to r²SCAN+rVV10."}, {"quantity": "reverse barrier", "definition": "The energy of the saddle less that of the path's end.", "eV": {"r²SCAN+rVV10": 0.9, "HSE06-D3(BJ)": 0.99, "rev-vdW-DF2": 0.88, "RPBE": 1.04, "ωB97M-V": 0.88}, "agreement": "The slab's 4 methods with dispersion span 0.11 eV, or 12% of r²SCAN+rVV10's value.", "zero_point_term_to_add_eV": {"r²SCAN+rVV10": -0.03}}, {"quantity": "largest rise", "definition": "Each method's own largest rise from one state to a later one, between the reactants and the products, among the states that it calculated. In r²SCAN+rVV10 it's from the adsorbed complex to the products apart.", "eV": {"r²SCAN+rVV10": 1.52, "HSE06-D3(BJ)": 1.37, "rev-vdW-DF2": 1.24, "RPBE": 1.12, "ωB97M-V": 1.65}, "agreement": "The slab's 4 methods with dispersion span 0.41 eV, or 27% of r²SCAN+rVV10's value."}, {"quantity": "adsorption energy", "definition": "The energy of the adsorbed complex less that of the reactants apart. It's negative where the gas binds, before it reacts. The whole face wasn't searched.", "eV": {"r²SCAN+rVV10": -1.71, "HSE06-D3(BJ)": -1.54, "rev-vdW-DF2": -1.33, "RPBE": 0.4, "ωB97M-V": -1.73}, "agreement": "The slab's 4 methods with dispersion agree on the sign, and span 0.40 eV, or 23% of r²SCAN+rVV10's value. RPBE, without dispersion, has the opposite sign to r²SCAN+rVV10."}, {"quantity": "reaction energy", "definition": "The energy of the products apart less that of the reactants apart. It's negative where the step releases energy. The surface after was relaxed from this path's end, and may not be in its lowest form.", "eV": {"r²SCAN+rVV10": -0.19, "HSE06-D3(BJ)": -0.2, "rev-vdW-DF2": -0.11, "RPBE": 0.02, "ωB97M-V": -0.08}, "agreement": "The slab's 4 methods with dispersion agree on the sign, and span 0.12 eV, or 63% of r²SCAN+rVV10's value."}, {"quantity": "reaction energy before anything leaves", "definition": "The energy of the path's end less that of the reactants apart.", "eV": {"r²SCAN+rVV10": -1.19, "HSE06-D3(BJ)": -1.16, "rev-vdW-DF2": -0.97, "RPBE": -0.08, "ωB97M-V": -1.09}, "agreement": "The slab's 4 methods with dispersion agree on the sign, and span 0.22 eV, or 18% of r²SCAN+rVV10's value. RPBE, without dispersion, has the same sign as r²SCAN+rVV10."}, {"quantity": "desorption energy of what leaves", "definition": "The energy of the products apart less that of the path's end. It includes the surface's relaxation afterwards, and no barrier to it was searched for.", "eV": {"r²SCAN+rVV10": 1.0, "HSE06-D3(BJ)": 0.96, "rev-vdW-DF2": 0.85, "RPBE": 0.1, "ωB97M-V": 1.02}, "agreement": "The slab's 4 methods with dispersion agree on the sign, and span 0.17 eV, or 17% of r²SCAN+rVV10's value. RPBE, without dispersion, has the same sign as r²SCAN+rVV10."}, {"quantity": "reaction energy once the surface has settled", "definition": "The same equation's energy, with the surface after in the lowest form that a separate search found for the ligand on that atom. It was relaxed by DFT, at a cutoff of 570 eV throughout, and no path to it was calculated. This record's doubts don't cover that form. It counts from the lower form of the starting surface, and not from the path's own. In that form the metal atom has moved by 2.2 Å, and the value includes that. Any moves count from a rebuilt surface, 0.06 eV below the prepared one in r²SCAN+rVV10, in which the Zr atom has 6 F as neighbours. r²SCAN+rVV10 chose those forms, and in rev-vdW-DF2, RPBE and HSE06-D3(BJ) the path's own starting surface is lower.", "eV": {"r²SCAN+rVV10": -0.56, "rev-vdW-DF2": -0.7, "RPBE": -0.99, "HSE06-D3(BJ)": -0.75, "ωB97M-V": -0.41}, "agreement": "The slab's 4 methods with dispersion agree on the sign, and span 0.34 eV, or 61% of r²SCAN+rVV10's value. RPBE, without dispersion, has the same sign as r²SCAN+rVV10."}], "notes": ["No rate is given, since the barrier or the vibrations that were calculated don't support one."], "states": {"about": "All of these are r²SCAN+rVV10's, unless a key names another method. An atom's number is its place in the cell, and a bonded neighbour is any atom within about 1.3 times the sum of the covalent radii, which at a saddle can be a mere contact. Energies count from the surface before the step, with any arriving gas far away. An imaginary wavenumber is from DFT's curvature along a direction that the optimiser's model gave, so its size is a lower limit. A slab's gap and edges are those of the whole thin slab at its k-points, surface states and underside included, so they aren't the material's own. Where a molecule has no bound empty level, its LUMO is a state of its box. The dipole is the whole cell's, and is positive where its positive end is on top.", "in_order": [{"state": "the surface before the step", "is": "a minimum", "lengths_Å": {"F164–Zr161": 1.88}, "bonded_neighbours_Å": {"Zr161": "F164 1.88, F162 1.89, F165 2.09, F146 2.10, F163 2.16, F141 2.16", "F164": "Zr161 1.88"}, "bader_charges_e": {"Zr161": 2.86, "F164": -0.66}, "gap_eV": {"r²SCAN+rVV10": 5.22, "HSE06-D3(BJ)": 6.74}, "band_edges_from_the_vacuum_eV": {"r²SCAN+rVV10": {"highest_filled": -10.55, "lowest_empty": -5.33}, "HSE06-D3(BJ)": {"highest_filled": -11.74, "lowest_empty": -4.99}}, "dipole_e_Å": -0.05}, {"state": "the arriving gas", "is": "a molecule of SiC₅H₁₅N", "lengths_Å": {"Si166–N179": 1.74}, "bonded_neighbours_Å": {"Si166": "N179 1.74, C175 1.87, C171 1.87, C167 1.88", "N179": "C181 1.45, C180 1.45, Si166 1.74"}, "bader_charges_e": {"Si166": 3.02, "N179": -1.51}, "homo_lumo_gap_eV": {"r²SCAN+rVV10": 4.76, "HSE06-D3(BJ)": 5.12}}, {"state": "the adsorbed complex", "is": "a minimum off the path, the lowest that was found with the gas whole, which may lie at another site", "energy_eV": -1.71, "lengths_Å": {"Si166–N179": 1.86, "N179–Zr25": 2.37, "C180–Zr25": 3.05}, "bonded_neighbours_Å": {"Zr25": "F143 1.90, F110 2.05, F133 2.06, F124 2.11, F119 2.17, F116 2.19, N179 2.37", "Si166": "C167 1.86, C171 1.86, C175 1.86, N179 1.86", "N179": "C181 1.50, C180 1.50, Si166 1.86, Zr25 2.37", "C180": "H182 1.08, H183 1.09, H184 1.10, N179 1.50"}, "bader_charges_e": {"Zr25": 2.84, "Si166": 2.97, "N179": -1.45, "C180": 0.3, "sum over the atoms from the gas": 0.23}, "gap_eV": {"r²SCAN+rVV10": 3.52, "HSE06-D3(BJ)": 4.55}, "dipole_e_Å": 0.89, "other_bonds_since_the_reactants": "Zr25–N179 formed"}, {"state": "the path's start", "is": "a minimum", "energy_eV": -1.45, "lengths_Å": {"N179–Zr161": 2.35, "Si166–F164": 2.9, "Si166–N179": 1.85, "F164–Zr161": 1.91}, "bonded_neighbours_Å": {"Zr161": "F164 1.91, F162 1.91, F146 2.12, F165 2.17, F141 2.20, F163 2.32, N179 2.35", "F164": "Zr161 1.91", "Si166": "N179 1.85, C171 1.86, C175 1.86, C167 1.87", "N179": "C180 1.49, C181 1.49, Si166 1.85, Zr161 2.35"}, "bader_charges_e": {"Zr161": 2.81, "F164": -0.69, "Si166": 2.98, "N179": -1.45, "sum over the atoms from the gas": 0.19}, "gap_eV": {"r²SCAN+rVV10": 3.25, "HSE06-D3(BJ)": 4.28}, "dipole_e_Å": 1.06}, {"state": "the saddle", "is": "a saddle", "energy_eV": -0.29, "lengths_Å": {"N179–Zr161": 2.1, "Si166–F164": 1.81, "Si166–N179": 2.51, "F164–Zr161": 2.11}, "angles_deg": {"Si166–N179–Zr161": 93, "F164–Zr161–N179": 71, "N179–Si166–F164": 67, "Zr161–F164–Si166": 118}, "imaginary_wavenumber_per_cm": 172, "bonded_neighbours_Å": {"Zr161": "F162 1.91, F146 2.09, F164 2.11, F165 2.16, F141 2.17, F163 2.32, N179 2.10", "F164": "Si166 1.81, Zr161 2.11", "Si166": "F164 1.81, C175 1.86, C171 1.87, C167 1.88", "N179": "C180 1.46, C181 1.47, Zr161 2.10"}, "bader_charges_e": {"Zr161": 2.77, "F164": -0.84, "Si166": 2.96, "N179": -1.24}, "gap_eV": {"r²SCAN+rVV10": 1.63, "HSE06-D3(BJ)": 2.6}, "dipole_e_Å": 0.76}, {"state": "the path's end", "is": "a minimum", "energy_eV": -1.19, "lengths_Å": {"N179–Zr161": 1.99, "Si166–F164": 1.68, "Si166–N179": 4.12, "F164–Zr161": 2.24}, "bonded_neighbours_Å": {"Zr161": "F162 1.92, F146 2.11, F141 2.18, F165 2.22, F164 2.24, F163 2.38, N179 1.99", "F164": "Si166 1.68, Zr161 2.24", "Si166": "F164 1.68, C175 1.84, C171 1.85, C167 1.85", "N179": "C180 1.45, C181 1.46, Zr161 1.99"}, "bader_charges_e": {"Zr161": 2.7, "F164": -0.87, "Si166": 3.04, "N179": -1.22}, "gap_eV": {"r²SCAN+rVV10": 1.84, "HSE06-D3(BJ)": 2.8}, "dipole_e_Å": 1.11}, {"state": "the surface after the step", "is": "a minimum", "lengths_Å": {"N179–Zr161": 1.99}, "bonded_neighbours_Å": {"Zr161": "F162 1.90, F146 2.06, F141 2.15, F165 2.17, F163 2.32, N179 1.99", "N179": "C180 1.45, C181 1.46, Zr161 1.99"}, "bader_charges_e": {"Zr161": 2.68, "N179": -1.23}, "gap_eV": {"r²SCAN+rVV10": 1.75, "HSE06-D3(BJ)": 2.72}, "band_edges_from_the_vacuum_eV": {"r²SCAN+rVV10": {"highest_filled": -6.39, "lowest_empty": -4.64}, "HSE06-D3(BJ)": {"highest_filled": -7.03, "lowest_empty": -4.31}}, "dipole_e_Å": 0.54}, {"state": "the leaving gas", "is": "a molecule of SiC₃H₉F", "lengths_Å": {"Si166–F164": 1.61}, "bonded_neighbours_Å": {"F164": "Si166 1.61", "Si166": "F164 1.61, C167 1.86, C171 1.86, C175 1.86"}, "bader_charges_e": {"F164": -0.88, "Si166": 3.06}, "homo_lumo_gap_eV": {"r²SCAN+rVV10": 7.31, "HSE06-D3(BJ)": 7.63}}]}, "structures": {"about": "Positions in Å of the reacting groups and the atoms that hold them, with the vacuum along +z. The minima and saddles are r²SCAN+rVV10's. The slab is periodic in its plane, so two bonded atoms may be printed a cell apart.", "the path's start": "F141 8.11 9.53 18.49; F146 10.61 7.69 18.35; Zr161 9.60 8.72 19.90; F162 8.71 10.00 21.00; F163 10.59 10.51 18.80; F164 11.35 8.89 20.66; F165 8.30 7.12 19.27; Si166 10.45 7.87 23.23; C167 9.74 7.03 24.73; H168 10.44 7.17 25.56; H169 8.78 7.45 25.05; H170 9.61 5.95 24.61; C171 10.37 9.71 23.49; H172 9.34 10.07 23.53; H173 10.84 9.93 24.44; H174 10.89 10.27 22.71; C175 12.19 7.24 22.99; H176 12.24 6.15 23.08; H177 12.62 7.53 22.03; H178 12.81 7.66 23.78; N179 9.40 7.36 21.80; C180 7.97 7.35 22.21; C181 9.80 5.97 21.41; H182 7.70 8.33 22.61; H183 7.79 6.59 22.97; H184 7.33 7.13 21.36; H185 10.76 5.99 20.89; H186 9.91 5.33 22.29; H187 9.05 5.53 20.76", "the saddle": "F141 8.06 9.55 18.57; F146 10.65 7.73 18.37; Zr161 9.59 8.74 19.87; F162 8.90 10.08 21.03; F163 10.65 10.51 18.80; F164 11.53 9.02 20.67; F165 8.28 7.11 19.29; Si166 11.74 8.81 22.45; C167 10.94 8.32 24.07; H168 11.63 8.65 24.85; H169 9.99 8.83 24.25; H170 10.79 7.25 24.19; C171 11.99 10.65 22.63; H172 11.04 11.17 22.49; H173 12.35 10.90 23.63; H174 12.69 11.04 21.89; C175 13.30 7.80 22.29; H176 13.10 6.74 22.13; H177 13.91 8.15 21.45; H178 13.88 7.89 23.21; N179 9.80 7.50 21.55; C180 8.59 7.32 22.34; C181 10.41 6.19 21.27; H182 8.15 8.29 22.58; H183 8.81 6.80 23.28; H184 7.85 6.72 21.80; H185 11.27 6.30 20.60; H186 10.77 5.72 22.19; H187 9.69 5.51 20.80", "the path's end": "F141 7.91 9.71 18.90; F146 10.96 7.72 18.69; Zr161 9.60 8.78 19.92; F162 9.31 10.30 21.04; F163 10.77 10.51 18.77; F164 11.62 8.94 20.86; F165 8.52 7.29 18.68; Si166 12.44 9.83 22.03; C167 11.49 9.51 23.59; H168 11.98 10.00 24.44; H169 10.48 9.89 23.51; H170 11.44 8.44 23.81; C171 12.34 11.58 21.48; H172 11.30 11.92 21.48; H173 12.91 12.23 22.15; H174 12.75 11.71 20.48; C175 14.12 9.07 22.03; H176 14.09 8.04 22.38; H177 14.55 9.08 21.02; H178 14.80 9.63 22.68; N179 9.03 7.59 21.41; C180 8.32 7.91 22.64; C181 9.43 6.20 21.34; H182 8.07 8.97 22.67; H183 8.92 7.66 23.52; H184 7.39 7.33 22.70; H185 10.02 6.00 20.44; H186 10.05 5.93 22.20; H187 8.56 5.53 21.32"}, "notes_on_the_results": {"doubts": ["The highest saddle lies 1.1 eV above the top of the potential's best path. Either the potential is that far off here, or DFT has lost a lower route.", "In the adsorbed complex, from which the barrier counts, the gas is bonded to Zr25 and not to the reacting site. It binds there by 1.71 eV in r²SCAN+rVV10, so much of that value may be its release, and not the reaction's own barrier.", "This path leaves the surface 0.43 eV above its lowest form, so its reaction energy, and any rise to its products, overstate what the exchange has to cost from this start once the metal atom can move."]}, "run_times": ["search for a molecule's low forms with the learned potential OrbMol-v2, 2 runs (14 to 22 atoms): 22 to 108 s each on 8 vCPUs (AMD EPYC).", "search for the step's paths with the learned potential PET-MAD and D3(BJ) (187 atoms): 11,913 s on 16 vCPUs (AMD EPYC).", "r²SCAN+rVV10 relaxation, with the learned potential PET-MAD choosing the steps, 16 runs (165 to 187 atoms): 107 to 684 s each on 16 vCPUs (AMD EPYC, AMD EPYC 9755, Intel Xeon, Intel Xeon 6975P-C).", "r²SCAN+rVV10 single point, with a search for lower electronic states, 19 runs (165 to 187 atoms): 191 to 1,243 s each on 16 vCPUs (AMD EPYC, AMD EPYC 9755, Intel Xeon, Intel Xeon 6975P-C, Intel Xeon Platinum 8488C).", "r²SCAN+rVV10 relaxation of a molecule in the DFT code, with the learned potential PET-MAD choosing the steps, 3 runs (14 to 22 atoms): 24 to 84 s each on 8 vCPUs (AMD EPYC, Intel Xeon).", "r²SCAN+rVV10 single point of a molecule in the DFT code, with a search for lower electronic states, 5 runs (14 to 22 atoms): 28 to 99 s each on 8 vCPUs (AMD EPYC, Intel Xeon).", "r²SCAN+rVV10 search for saddles and their ends in the DFT code, with the learned potential PET-MAD choosing the steps (187 atoms): 4,059 s on 16 vCPUs (Intel Xeon 6975P-C).", "rev-vdW-DF2 single point of a molecule in the DFT code, with a search for lower electronic states, 4 runs (14 to 22 atoms): 25 to 68 s each on 8 vCPUs (AMD EPYC).", "RPBE single point of a molecule in the DFT code, with a search for lower electronic states, 4 runs (14 to 22 atoms): 15 to 38 s each on 8 vCPUs (AMD EPYC).", "HSE06-D3(BJ) single point of a molecule in the DFT code, with a search for lower electronic states, 2 runs (22 atoms): 17 to 21 s each on one H200.", "ωB97M-V single point of a molecule in the DFT code, with a search for lower electronic states, 3 runs (14 to 22 atoms): 18 to 19 s each on one H200.", "HSE06-D3(BJ) single point of a molecule in the DFT code, with a search for lower electronic states, 2 runs (14 atoms): 38 to 41 s each on 8 vCPUs (AMD EPYC).", "ωB97M-V single point of a molecule in the DFT code, with a search for lower electronic states (14 atoms): 84 s on 8 vCPUs (AMD EPYC).", "rev-vdW-DF2 single point, with a search for lower electronic states, 4 runs (165 to 187 atoms): 91 to 211 s each on 16 vCPUs (AMD EPYC, AMD EPYC 9755, Intel Xeon 6975P-C).", "RPBE single point, with a search for lower electronic states, 4 runs (165 to 187 atoms): 73 to 150 s each on 16 vCPUs (AMD EPYC 9755, Intel Xeon).", "HSE06-D3(BJ) single point, with a search for lower electronic states (165 atoms): 20 s on one H200.", "ωB97M-V single point, with a search for lower electronic states (165 atoms): 54 s on one H200.", "rev-vdW-DF2 single points on 4 structures in the DFT code, with a search for lower electronic states (187 atoms): 675 s on 16 vCPUs (Intel Xeon 6975P-C).", "RPBE single points on 4 structures in the DFT code, with a search for lower electronic states (187 atoms): 675 s on 16 vCPUs (Intel Xeon Platinum 8488C).", "HSE06-D3(BJ) single points on 4 structures in the DFT code, with a search for lower electronic states (187 atoms): 121 s on one H100.", "ωB97M-V single points on 4 structures in the DFT code, with a search for lower electronic states (187 atoms): 304 s on one H100.", "r²SCAN+rVV10 force constants by finite differences in the DFT code, 6 runs (165 to 187 atoms): 615 to 2,908 s each on 16 vCPUs (AMD EPYC, AMD EPYC 9755, Intel Xeon 6975P-C).", "r²SCAN+rVV10 force constants by finite differences in the DFT code, 2 runs (14 to 22 atoms): 149 to 302 s each on 8 vCPUs (AMD EPYC).", "search for bound states with the learned potential PET-MAD and D3(BJ), 2 runs (187 atoms): 657 to 694 s each on 16 vCPUs (AMD EPYC, AMD EPYC 9755).", "HSE06-D3(BJ) single point, with a search for lower electronic states, 3 runs (165 to 187 atoms): 23 to 27 s each on one H100.", "ωB97M-V single point, with a search for lower electronic states, 3 runs (165 to 187 atoms): 79 to 83 s each on one H100.", "search for low forms with the learned potential PET-MAD and D3(BJ), 3 runs (160 to 173 atoms): 2,609 to 4,687 s each on 16 vCPUs (AMD EPYC, Intel Xeon).", "search for low forms with the learned potential PET-MAD and D3(BJ) (165 atoms): 3,458 s on 32 vCPUs (AMD EPYC).", "r²SCAN+rVV10 relaxation of a molecule in the DFT code, with the learned potential OrbMol-v2 choosing the steps, 2 runs (14 to 22 atoms): 19 to 61 s each on 16 vCPUs (AMD EPYC).", "a run of the DFT code that needed more memory (14 atoms): 55 s on 8 vCPUs (AMD EPYC)."]}